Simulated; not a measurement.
{"material": "amorphous Zn₅₇Mg₂₈W₈Ga₇ oxide", "family": "amorphous oxide semiconductors", "design": {"base": "Zn", "second": "W", "second_percent": 8, "third": "Ga", "third_percent": 7, "fourth": "Mg", "fourth_percent": 28}, "nominal_atomic_percent": {"Ga": 3.19, "Mg": 12.76, "O": 54.44, "W": 3.64, "Zn": 25.97}, "method": "One cell of this glass, which learned potentials quenched from the melt and DFT then relaxed. One cell's values scatter about the glass's. Springs kept the hot anions from pairing. So fast a quench leaves more disorder than a real glass has, and the composition may really crystallise or unmix. VASP then calculated the cells in r²SCAN+rVV10 at one k-point, without spin. A cell counts as relaxed if no force is over 0.15 eV/Å. A learned potential proposes how the ions follow a strain or a field, and directions in which it slides are pinned. That can leave one cell's modulus a fifth too high. The moduli are Voigt's averages, an upper bound. Neighbours are counted within 1.32 times the cation's usual distance to its three nearest anions, and their means are over the cations. The mean bond length averages each kind of bond's median. The formation energy is from the elements' crystals and molecules, whose runs had their own cutoff and k-meshes, with no correction. The electrons' responses are plain r²SCAN's. The spectrum is of independent electrons on a finer mesh, with the empty bands raised by HSE06's shift. Tauc's line is fitted where α is 30,000 to 200,000 per cm, and no gap is given where it ends well below the cells' lowest transitions. The index is at 633 nm, from ε∞ in a finite field, with that spectrum's dispersion.", "check_against_measurements": {"summary": "Against measurements on dense films and bulk glasses of oxides and oxynitrides, this method's mean error, and its root-mean-square error in a change, were: density 1% low and 5% (45 cases); Young's modulus 18% low and 21% (29 cases); index 1% high and 3% (34 cases); dielectric constant κ 3% low and 37% (76 cases); Tauc gap 13% low and 23% (31 cases, and 1 with no value). Over amorphous materials of all sorts, they were 1% high and 2% for 50 bond lengths, and 1% high and 13% for 53 coordination numbers. No formation energy or thermal conductivity was compared.", "properties": {"density": {"bar": "met", "least_change_taken_as_resolved": "12%"}, "Young's modulus": {"bar": "missed, with an error in a change of 21% (23% among films), against a bar of 11% and 64% for predicting no change", "least_change_taken_as_resolved": "26%"}, "refractive index": {"bar": "missed, with an error in a change of 4.1% among films, against a bar of 3.5% and 19% for predicting no change", "least_change_taken_as_resolved": "7%"}, "dielectric constant κ": {"bar": "missed, with an error in a change of 37% (45% among films), against a bar of 15% and 90% for predicting no change", "least_change_taken_as_resolved": "57%"}, "mean bond length": {"bar": "missed, with an error in a change of 2.7% among films, against a bar of 2% and 22% for predicting no change", "least_change_taken_as_resolved": "4%"}, "mean coordination number": {"bar": "missed, with an error in a change of 13% (15% among films), against a bar of 10% and 69% for predicting no change", "least_change_taken_as_resolved": "17%"}}}, "atoms_in_the_cell": {"Ga": 4, "Mg": 12, "O": 56, "W": 4, "Zn": 26}, "density_g_per_cm3": 5.39, "youngs_modulus_gpa": 99.906, "mean_coordination": 4.435, "mean_bond_length_angstrom": 1.974, "formation_energy_ev_per_atom": -2.027, "bulk_modulus_gpa": 101.08, "shear_modulus_gpa": 37.411, "failures": [], "structure_from_the_learned_potential": {"cubic_cell_side_angstrom": 10.666, "positions_angstrom": {"Ga": [[5.244, 7.832, 8.136], [1.573, 9.75, 4.135], [6.864, 7.14, 5.45], [9.168, 5.133, 0.384]], "Mg": [[9.046, 8.644, 4.238], [10.15, 3.136, 5.984], [5.63, 8.573, 2.56], [1.775, 5.027, 1.028], [8.782, 8.283, 7.865], [0.259, 2.349, 0.414], [8.016, 6.538, 2.384], [2.279, 1.216, 6.172], [0.499, 5.343, 8.861], [6.033, 4.916, 10.127], [4.231, 3.504, 4.325], [2.698, 0.027, 9.236]], "O": [[6.372, 6.309, 0.932], [10.34, 2.97, 3.916], [0.123, 4.977, 5.541], [4.029, 8.816, 9.121], [4.19, 8.972, 1.162], [3.419, 5.234, 4.893], [5.934, 0.505, 9.29], [2.476, 2.732, 4.962], [1.542, 5.62, 2.931], [5.845, 4.582, 3.528], [7.17, 0.983, 1.428], [5.979, 0.276, 6.512], [1.813, 8.214, 3.176], [9.179, 9.885, 10.215], [0.358, 1.483, 6.639], [6.982, 8.277, 8.747], [7.02, 5.452, 6.167], [8.621, 0.093, 4.461], [2.096, 6.255, 10.125], [7.977, 4.798, 9.649], [9.118, 6.959, 0.572], [5.054, 5.975, 8.577], [2.038, 7.241, 5.646], [9.743, 6.859, 3.353], [1.985, 4.443, 7.855], [7.053, 7.705, 3.701], [6.991, 9.199, 1.047], [5.006, 10.186, 3.532], [0.164, 9.254, 5.201], [6.317, 3.377, 8.46], [3.679, 1.046, 0.387], [0.116, 4.363, 0.002], [1.904, 2.908, 1.476], [8.182, 2.681, 6.553], [5.412, 8.025, 6.292], [1.255, 9.594, 8.345], [1.081, 1.42, 9.616], [1.806, 0.431, 2.959], [8.601, 2.041, 9.43], [9.69, 1.214, 1.459], [1.131, 8.582, 0.539], [8.567, 7.752, 6.007], [4.222, 7.2, 3.336], [10.317, 7.064, 8.204], [8.603, 4.578, 2.054], [5.799, 3.302, 0.656], [7.248, 2.314, 3.84], [8.98, 10.243, 7.611], [5.194, 3.174, 6.031], [9.405, 9.319, 2.339], [3.619, 3.471, 9.873], [9.812, 4.132, 7.927], [4.386, 2.287, 2.67], [3.703, 4.705, 1.464], [2.789, 10.056, 5.564], [3.279, 1.311, 7.831]], "W": [[3.752, 2.841, 0.985], [8.217, 3.364, 8.33], [8.598, 10.354, 1.132], [2.614, 6.676, 4.016]], "Zn": [[9.095, 1.663, 3.308], [3.305, 5.299, 9.023], [6.871, 3.868, 5.059], [2.924, 7.952, 0.088], [0.446, 8.222, 9.532], [10.254, 4.98, 3.586], [7.406, 7.636, 10.544], [1.435, 2.28, 3.403], [7.29, 1.067, 5.439], [5.952, 1.054, 2.985], [4.755, 9.763, 5.45], [10.55, 0.459, 8.455], [7.134, 10.38, 8.063], [6.597, 1.837, 10.407], [5.437, 4.752, 7.097], [6.946, 3.605, 2.251], [10.039, 6.519, 6.233], [0.09, 7.79, 1.925], [5.272, 9.817, 10.471], [5.087, 5.771, 2.262], [9.873, 0.11, 5.93], [5.09, 1.795, 7.476], [1.979, 4.384, 5.933], [1.589, 8.82, 6.681], [3.401, 10.465, 2.11], [2.163, 2.686, 8.645]]}}, "structure_relaxed_by_dft": {"cubic_cell_side_angstrom": 10.632, "positions_angstrom": {"Ga": [[5.212, 7.813, 8.105], [1.547, 9.722, 4.119], [6.835, 7.108, 5.428], [9.15, 5.116, 0.379]], "Mg": [[9.006, 8.62, 4.227], [10.122, 3.133, 5.966], [5.602, 8.548, 2.548], [1.776, 5.002, 1.03], [8.758, 8.267, 7.833], [0.276, 2.338, 0.429], [7.99, 6.518, 2.381], [2.276, 1.214, 6.151], [0.503, 5.339, 8.832], [6.012, 4.91, 10.09], [4.242, 3.492, 4.315], [2.671, 0.02, 9.207]], "O": [[6.363, 6.29, 0.929], [10.305, 2.952, 3.913], [0.13, 4.961, 5.524], [3.997, 8.813, 9.079], [4.188, 8.921, 1.151], [3.429, 5.214, 4.888], [5.906, 0.524, 9.249], [2.489, 2.715, 4.935], [1.537, 5.587, 2.928], [5.854, 4.589, 3.538], [7.162, 0.993, 1.418], [5.94, 0.256, 6.488], [1.811, 8.181, 3.171], [9.182, 9.863, 10.161], [0.363, 1.492, 6.63], [6.958, 8.264, 8.714], [7.015, 5.425, 6.173], [8.576, 0.076, 4.443], [2.076, 6.232, 10.099], [7.95, 4.792, 9.617], [9.105, 6.949, 0.577], [5.038, 5.957, 8.557], [2.025, 7.209, 5.651], [9.706, 6.841, 3.355], [1.974, 4.432, 7.829], [7.028, 7.693, 3.676], [6.97, 9.188, 1.033], [4.97, 10.153, 3.506], [0.144, 9.212, 5.193], [6.295, 3.373, 8.439], [3.671, 1.027, 0.388], [0.132, 4.339, 10.629], [1.919, 2.904, 1.473], [8.157, 2.668, 6.522], [5.375, 7.988, 6.258], [1.225, 9.563, 8.329], [1.07, 1.401, 9.602], [1.771, 0.426, 2.925], [8.581, 2.026, 9.387], [9.667, 1.208, 1.452], [1.14, 8.583, 0.558], [8.533, 7.733, 5.986], [4.213, 7.185, 3.331], [10.278, 7.043, 8.184], [8.586, 4.565, 2.057], [5.79, 3.297, 0.646], [7.227, 2.304, 3.826], [8.935, 10.219, 7.568], [5.182, 3.143, 6.016], [9.371, 9.28, 2.331], [3.608, 3.45, 9.825], [9.784, 4.139, 7.901], [4.404, 2.296, 2.664], [3.703, 4.697, 1.445], [2.764, 10.026, 5.545], [3.254, 1.299, 7.812]], "W": [[3.77, 2.828, 0.972], [8.191, 3.365, 8.291], [8.578, 10.32, 1.117], [2.604, 6.651, 4.017]], "Zn": [[9.067, 1.648, 3.299], [3.293, 5.281, 8.995], [6.88, 3.845, 5.058], [2.916, 7.915, 0.089], [0.431, 8.202, 9.524], [10.215, 4.953, 3.573], [7.388, 7.617, 10.504], [1.439, 2.283, 3.382], [7.253, 1.062, 5.431], [5.938, 1.037, 2.97], [4.719, 9.728, 5.424], [10.473, 0.46, 8.462], [7.094, 10.335, 8.029], [6.617, 1.84, 10.359], [5.401, 4.73, 7.068], [6.925, 3.586, 2.249], [10.017, 6.512, 6.204], [0.093, 7.758, 1.919], [5.249, 9.804, 10.434], [5.072, 5.758, 2.269], [9.845, 0.128, 5.901], [5.072, 1.778, 7.491], [1.987, 4.363, 5.909], [1.579, 8.783, 6.675], [3.358, 10.405, 2.085], [2.133, 2.672, 8.617]]}}, "run_times": ["melt and quench on the learned potential PET-MAD-S 1.6 (with VASP's single points, to correct its pressure), 6 runs (99 to 102 atoms): 1,449 to 3,388 s each on 16 vCPUs (AMD EPYC, Intel Xeon).", "r²SCAN+rVV10 relaxation in VASP, 6 runs (99 to 102 atoms): 469 to 1,205 s each on 16 vCPUs (AMD EPYC, Intel Xeon).", "r²SCAN response to a field in VASP, 4 runs (99 to 102 atoms): 1,903 to 2,689 s each on 16 vCPUs (AMD EPYC).", "r²SCAN+rVV10 force constants in VASP, 4 runs (99 to 102 atoms): 971 to 1,442 s each on 16 vCPUs (AMD EPYC).", "r²SCAN+rVV10 elastic constants in VASP, 6 runs (99 to 102 atoms): 1,736 to 2,709 s each on 16 vCPUs (AMD EPYC, Intel Xeon).", "HSE06 levels in VASP, 4 runs (99 to 102 atoms): 224 to 425 s each on 16 vCPUs (AMD EPYC).", "r²SCAN optical spectrum in VASP, 4 runs (99 to 102 atoms): 1,282 to 1,826 s each on 16 vCPUs (AMD EPYC, Intel Xeon)."]}